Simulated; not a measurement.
{"formula": "Y2Ag2Te3Se", "space_group": "Cm", "property": "refractive index and optical absorption", "method": {"name": "r²SCAN+rVV10 by independent particles, moved to HSE06's gap, without excitons, local fields, phonons or spin–orbit coupling", "program": "dft", "known_error": "In our tests on 54 crystals with direct gaps over 1.2 eV, it missed the refractive index measured below the gap by 3% on average, while Abbe numbers were about a quarter too high, and absorption near the edge was often only half the measured."}, "notes": ["If p, d or f levels of Te form a band edge, spin–orbit coupling mixes them, which can brighten a weak or forbidden transition, though not one that parity forbids, and can shrink the spread between polarisations.", "The onsets share the error of HSE06's gap. In our tests on 80 compounds of Cu or Ag, HSE06 missed the measured gap by 0.35 eV on average, and was usually too narrow.", "The remaining notes are on the crystal's structure and ground state.", "r²SCAN+rVV10 puts Cu's and Ag's filled d levels too high, so such a compound's gap is typically 0.6 to 1.1 eV too narrow, and can close."], "caution": "Some of these results are doubtful; see the notes after them.", "values": {"refractive_index_at_long_wavelengths": 3.01, "electronic_permittivity": 9.06, "refractive_index_at_589_nm": 3.62, "refractive_index_at_589_nm_by_polarisation": {"at 13° from c": 3.55, "at 13° from a": 3.65, "along b": 3.65}, "birefringence_at_long_wavelengths": 0.098, "birefringence_at_589_nm": 0.105, "abbe_number": null, "onset_of_direct_absorption_at_1_per_μm_eV": 1.89, "onset_above_band_gap_eV": 0.59, "onset_of_direct_absorption_at_10_per_μm_eV": 2.5, "direct_absorption_at_589_nm_per_μm": 2.5, "efficiency_of_an_ideal_solar_cell_0.5_μm_thick_by_direct_absorption_percent": 17.6}, "structure": {"cell": {"a": 9.727, "b": 10.187, "c": 4.517, "beta": 90.65}, "sites": [["Ag", "4b", 0, 0.2469, 0], ["Y", "2a", 0.2513, 0, 0.184], ["Y", "2a", 0.7235, 0, 0.7722], ["Te", "2a", 0.9422, 0, 0.2703], ["Te", "4b", 0.2483, 0.2047, 0.6934], ["Se", "2a", 0.5408, 0, 0.2542]], "relaxed_in": "r²SCAN+rVV10", "starting_structure": "a calculated one from the Open Quantum Materials Database"}, "ground_state": {"method": "r²SCAN+rVV10", "program": "dft", "energy_above_hull_meV_per_atom": 26, "magnetic_order": "none"}, "notes_on_the_results": {"notes": ["Every transition is moved up by 0.37 eV, which makes the least direct gap 1.30 eV, as in HSE06. That is also its band gap.", "The transition across r²SCAN+rVV10's least direct gap, at Γ, is weak: its Kane energy 2|p|²/m is 0.06 eV, as a mean over polarisations. The first transition at that point whose mean Kane energy is 1 eV or more lies 0.60 eV higher.", "Direct absorption that is under 1 per μm, but can still matter in a thick piece, begins at the least direct gap of 1.30 eV.", "Some polarisation reaches 1 per μm at 1.87 eV, and at 2.11 eV all of them do, a spread of 0.24 eV. The first polarisation lies along c and the last along b, 90° apart.", "Up to 8 eV, the mean ε₂, smoothed, has a peak of 12 at 2.9 eV.", "Light of 589 nm lies above the direct gap, so the index there is the real part of a complex one, which we haven't tested and which can change fast with the wavelength. The mean index rises by 0.9927 from 656 to 486 nm, for an Abbe number of 2.6, which doesn't count, since the crystal absorbs at or near those wavelengths.", "Sunlight (AM1.5G) offers 35.8 mA/cm² above the band gap of 1.30 eV, of which a film 500 nm thick on a mirror, with no reflection at its front, absorbs 19.3. With only the radiative loss of a perfect absorber with that gap, a film's efficiency would be 17.6%.", "Spin–orbit coupling, which is left out, narrows the least direct gap by 0.07 eV, and may move the onsets by as much."]}, "run_times": {"this_property": ["HSE06 single point (8 atoms, 64 k-points): 19 s on 16 vCPUs (AMD EPYC).", "HSE06 single point (8 atoms, 64 k-points): 2.1 min on 16 vCPUs (AMD EPYC).", "r²SCAN+rVV10 single point with independent-particle optics, 2 runs (8 atoms, 144 k-points): 60 s (1 k-point for the optics, 23 empty bands) and 18 min (51 empty bands) on 4 vCPUs (AMD EPYC).", "Together these used 1.9 vCPU-hours."]}}